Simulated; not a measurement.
{"formula": "CdTe", "space_group": "F-43m", "property": "point defect", "of": {"defect": "interstitial Cd"}, "method": {"name": "DD-RSH-CAM supercell at one k-point, with the atoms relaxed from where r²SCAN+rVV10 left them after a search in PBEsol, and corrected for its size, with r²SCAN+rVV10's changes of energy in a larger supercell of 128 atoms", "program": "VASP 6.6.1, with our DFT code for the band gap and the permittivities, and pydefect 0.10.1 for the correction", "known_error": "This sort of defect wasn't checked systematically, but donors' levels deeper than 0.1 eV were 0.4 eV from measured ones on average, and anion vacancies' 0.2 eV; those tests had no larger supercell and no relaxation in the hybrid."}, "notes": ["Charges from +2 to 0 were calculated, in a supercell of 54 atoms whose images lie 13.8 Å apart. There, at one mean-value k-point, away from Γ, VASP relaxed eight defect structures with PBEsol, and then, with r²SCAN+rVV10, the best at each charge that the defect held. A relaxation stops, often at its first step in the second functional, once it is predicted to gain under 4 meV more in the first or 8 meV in the second, and that gain is counted. One that runs out of steps may have up to 50 meV left. The size correction (after Kumagai and Oba) uses a static permittivity of 10.5.", "Each charge's spin was chosen in PBEsol, at a k-point that splits degenerate levels, so a higher one may be the true one. Only the nearest neighbours are listed, so longer bonds may be left out.", "The remaining notes are on the crystal's structure and ground state.", "Without spin–orbit coupling, a narrow gap in r²SCAN+rVV10 of a compound of Sb, Te, Hg or Tl can be too wide as well as too narrow.", "With spin–orbit coupling a gap in r²SCAN+rVV10 is usually too narrow, so it needn't be nearer the real one than the gap without."], "caution": "Some of these results are doubtful; see the notes after them.", "values": {"host_band_gap_eV": 1.97, "stable_charges": [2, 1, 0], "further_charges_may_be_stable": true, "transition_levels": [{"charges": "+2/+1", "above_valence_band_eV": 1.61, "below_conduction_band_eV": 0.36}, {"charges": "+1/0", "above_valence_band_eV": 1.71, "below_conduction_band_eV": 0.26}], "capture_of_a_carrier": {"charge_before": 1, "captures": "hole", "zero_phonon_line_eV": 1.61, "relaxation_energy_eV": 0.62, "mean_phonon_energy_meV": null, "huang_rhys_factor": null, "classical_barrier_to_nonradiative_capture_eV": null, "emission_peak_if_radiative_eV": 0.99, "emission_width_at_300_K_eV": 0.43}}, "structure": {"cell": {"a": 6.52}, "sites": [["Cd", "4a", 0, 0, 0], ["Te", "4c", 0.25, 0.25, 0.25]], "relaxed_in": "r²SCAN+rVV10", "starting_structure": "a measured one from the Crystallography Open Database"}, "ground_state": {"method": "r²SCAN+rVV10", "program": "our DFT code", "energy_above_hull_meV_per_atom": 0, "magnetic_order": "none"}, "notes_on_the_results": {"notes": ["VASP then relaxed the perfect cell and three of the defect's structures in DD-RSH-CAM, on the same lattice but without dispersion forces. The perfect cell's atoms hardly moved. The valence-band top is the perfect cell's highest level, moved by r²SCAN's step from its k-point to the true top, and the gap of 2.0 eV is DD-RSH-CAM's by our DFT code. These values leave out spin–orbit coupling, which narrows the ground state's gap by 0.26 eV. DD-RSH-CAM's share of exact exchange falls from 100% at short range to 13% at long range, which is the inverse of the crystal's electronic permittivity, and is half way between at 0.4 Å.", "With r²SCAN+rVV10, VASP also relaxed the states that are stable or nearly so in a larger supercell, of 128 atoms whose images lie 18.4 Å apart, and corrected them likewise. That changed their energies by −0.04 eV at +2, −0.02 eV at +1 and −0.04 eV at 0. DD-RSH-CAM wasn't run in that cell, and its energies at those charges are given the same changes.", "As the Fermi level rises through the gap, the defect's charge goes from +2 to +1, then 0. (+2/+1) lies 1.61 eV above the valence-band top and 0.36 eV below the conduction-band bottom. (+1/0) lies 1.71 eV above the valence-band top and 0.26 eV below the conduction-band bottom. No negative state was found to be stable in the gap.", "Counting from the valence-band top, the study from r²SCAN+rVV10's energies, in HSE06's gap of 1.6 eV, has (+2/+1) at 1.19 eV; (+1/0) at 1.30 eV. That puts (+2/+1) 0.38 eV and (+1/0) 0.27 eV below HSE06's conduction-band bottom.", "At a charge of +2, it has 4 Te at 2.85 Å and 6 Cd at 3.38 to 3.44 Å. At a charge of +1, with one unpaired electron and 40% of the atoms' spin on one Cd, it has 4 Cd at 3.01 Å and 6 Te at 3.20 to 3.35 Å. At a charge of 0, it has 4 Cd at 2.90 to 2.94 Å and 6 Te at 3.26 to 3.44 Å.", "The defect's own relaxation in DD-RSH-CAM gained 0.01 eV at +2, 0.02 eV at +1 and 0.01 eV at 0.", "At a charge of +1 the defect can capture a hole from the valence-band top, which frees 1.61 eV. The atoms then rearrange, by 30.7 amu^½ Å in mass-weighted distance, and give 0.62 eV to phonons, so the emission peaks at 0.99 eV. Of that relaxation, 0.13 eV is the correction for the cell's size, mostly for the ions' polarisation beyond it. The motion and its forces are only those within the cell. An atom moves by 1.5 Å or more, so that distance is too long if a like site lies nearer. By the forces that set off that motion, the phonons' mean energy is 9 meV, and so the Huang–Rhys factor is 73. That makes the band 0.17 eV wide at half its height in the cold, and 0.43 eV at 300 K. The two states' parabolas cross 0.39 eV up, which is the classical barrier to capture without light. Any error in DD-RSH-CAM's gap passes into these energies. One pair of parabolas doesn't describe so long a move, so the phonons' energy, the Huang–Rhys factor and the barrier can't be trusted. This hybrid's light wasn't checked against measurement.", "No run was made at a negative charge, since the search stops where PBEsol shows no level of the defect's own for more electrons, so such a state isn't ruled out.", "The charge +1 is stable by only 0.05 eV, which is within this method's error, so it may not be stable at all."]}, "run_times": {"this_property": ["Our DFT code, r²SCAN DFPT permittivity and Born charges with their ground state (2 atoms, 7×7×7 k-mesh, 10×10×10 k-mesh for the density and further k-points of its own for the field's response): 17 s on 4 vCPUs (AMD EPYC).", "Our DFT code, RPA@r²SCAN dielectric matrix at one q-point with its ground state (2 atoms, 2×2×2 k-mesh, 622 empty bands, 150 eV screening cutoff): 3 s on 4 vCPUs (AMD EPYC).", "Our DFT code, DD-RSH-CAM single point (2 atoms, 6×6×6 k-mesh): 12 s on 16 vCPUs (AMD EPYC).", "Our DFT code, r²SCAN single point, 2 runs (2 atoms): 2 s (5×5×5 k-mesh) and 3 s (8×8×8 k-mesh) on 4 vCPUs (Intel Xeon 6975P-C).", "Our DFT code, r²SCAN single point with band energies, 3 runs (2 atoms): from 3 s (7×7×7 k-mesh, bands at 4 k-points) to 5 s (5×5×5 k-mesh, bands at 2 k-points) on 4 vCPUs, summing to 12 s.", "Our DFT code, HSE06 single point (2 atoms, 6×6×6 k-mesh): 4 s on 16 vCPUs (AMD EPYC).", "Our DFT code, r²SCAN DFPT Γ-point phonons, permittivity and Born charges with their ground state (2 atoms, 7×7×7 k-mesh, 10×10×10 k-mesh for the density and further k-points of its own for the field's response): 36 s on 4 vCPUs (AMD EPYC).", "pydefect, finite-size charge corrections, 13 runs: 2 to 3 s each on 4 vCPUs, summing to 29 s.", "Its runs, timed or not, include those on the perfect crystal, and the semilocal search for the defect's structures."]}}